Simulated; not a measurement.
{"material": "amorphous Sr₀.₉Si₀.₁O₁.₁ on 4H-SiC", "family": "amorphous insulators on GaN and silicon carbide", "design": {"channel": "4H-SiC", "host": "Sr", "guest": "Si", "share": 0.1, "nitrogen": 0}, "what": "one periodic stack of amorphous Sr₀.₉Si₀.₁O₁.₁ and 4H-SiC(0001), with two interfaces", "formula": "Sr41C120H24O63Si125", "method": "Quenched from the melt with the learned potential PET-MAD, and partly relaxed in r²SCAN with the channel's inner planes held. The barriers use this stack's line-up, HSE06 edges for the channel, and dielectric-dependent PBE0 edges for the vibrating glass. The channel is two mirrored halves, whose backs are capped with hydrogen and face each other across a gap.", "check_against_measurements": {"summary": "Barriers for holes were compared with 18 photoemission values from three groups, mostly of simple oxides on GaN. A change of insulator within one group's values was 0.63 eV off, against 1.03 eV for predicting no change, but among the metal oxides alone it was hardly better than predicting no change. Barriers for electrons failed the same check (1.6 eV off, no better than no change), and oxynitrides, the interface's own dipole and the other properties are unchecked.", "properties": {"barrier for holes": {"bar": "missed, with an error in a change of 0.63 eV, where 0.5 was allowed and predicting no change gives 1.03", "least_change_taken_as_resolved": "0.65 eV"}}, "failed": {"barrier for electrons": "an error in a change of 1.63 eV, against a bar of 0.50 and 1.60 for predicting no change"}}, "caveats": ["The hybrid's gaps of these glasses can miss those of real films by about 2 eV either way. Silica's is 9.9 eV against a measured 8.9 (Afanas'ev and Stesmans, 2000), and MgO's barriers on GaN are 2.3 eV for holes and 0.1 for electrons, against a measured 1.2 and 2.8 (Supardan and colleagues, 2019)."], "caution": "Some of these results are doubtful; see the notes after them.", "quench_ps": 13.8, "barriers_ev": {"electrons": -0.013, "holes": 1.594}, "r2scan_gap_at_one_k_point_ev": 1.443, "largest_force_left_ev_angstrom": 0.062, "structure_from_learned_potential": {"lattice_angstrom": [[9.228, 5.328, 0.0], [-9.228, 5.328, 0.0], [0.0, 0.0, 49.33]], "sites_fractional": [["Si", 0.0032, 0.4965, 0.5572], ["Si", 0.1717, 0.8346, 0.557], ["Si", 0.002, 0.0051, 0.5573], ["Si", 0.1711, 0.3361, 0.5572], ["Si", 0.3331, 0.6639, 0.5438], ["Si", 0.3345, 0.1666, 0.5583], ["Si", 0.5024, 0.5147, 0.5564], ["Si", 0.6701, 0.8323, 0.5463], ["Si", 0.501, 0.9942, 0.5572], ["Si", 0.6629, 0.3342, 0.558], ["Si", 0.8391, 0.6754, 0.5577], ["Si", 0.8303, 0.1685, 0.5584], ["C", 0.1668, 0.6664, 0.5423], ["C", 0.3373, 0.0003, 0.5438], ["C", 0.1688, 0.1685, 0.5439], ["C", 0.3332, 0.4982, 0.5408], ["C", 0.5019, 0.8321, 0.541], ["C", 0.4989, 0.3398, 0.5447], ["C", 0.6722, 0.6675, 0.5414], ["C", 0.8337, 0.0032, 0.5431], ["C", 0.6644, 0.166, 0.5441], ["C", 0.8361, 0.5027, 0.545], ["C", 0.0052, 0.8382, 0.5438], ["C", 0.0003, 0.3306, 0.5438], ["Si", 0.1647, 0.6663, 0.5035], ["Si", 0.3341, 0.0014, 0.5054], ["Si", 0.1672, 0.1666, 0.5055], ["Si", 0.3326, 0.4974, 0.503], ["Si", 0.5007, 0.8346, 0.5023], ["Si", 0.4996, 0.3341, 0.5058], ["Si", 0.6682, 0.6655, 0.5034], ["Si", 0.8347, 0.0018, 0.504], ["Si", 0.6662, 0.1676, 0.5056], ["Si", 0.8336, 0.5, 0.5059], ["Si", 0.0016, 0.8348, 0.5054], ["Si", 0.999, 0.3322, 0.5054], ["C", 0.1667, 0.5, 0.4918], ["C", 0.3333, 0.8333, 0.4918], ["C", 0.1667, 1.0, 0.4918], ["C", 0.3333, 0.3333, 0.4918], ["C", 0.5, 0.6667, 0.4918], ["C", 0.5, 0.1667, 0.4918], ["C", 0.6667, 0.5, 0.4918], ["C", 0.8333, 0.8333, 0.4918], ["C", 0.6667, 1.0, 0.4918], ["C", 0.8333, 0.3333, 0.4918], ["C", 0.0, 0.6667, 0.4918], ["C", 0.0, 0.1667, 0.4918], ["Si", 0.1667, 0.5, 0.4534], ["Si", 0.3333, 0.8333, 0.4534], ["Si", 0.1667, 1.0, 0.4534], ["Si", 0.3333, 0.3333, 0.4534], ["Si", 0.5, 0.6667, 0.4534], ["Si", 0.5, 0.1667, 0.4534], ["Si", 0.6667, 0.5, 0.4534], ["Si", 0.8333, 0.8333, 0.4534], ["Si", 0.6667, 1.0, 0.4534], ["Si", 0.8333, 0.3333, 0.4534], ["Si", 0.0, 0.6667, 0.4534], ["Si", 0.0, 0.1667, 0.4534], ["C", 0.1667, 0.6667, 0.4407], ["C", 0.3333, 0.0, 0.4407], ["C", 0.1667, 0.1667, 0.4407], ["C", 0.3333, 0.5, 0.4407], ["C", 0.5, 0.8333, 0.4407], ["C", 0.5, 0.3333, 0.4407], ["C", 0.6667, 0.6667, 0.4407], ["C", 0.8333, 0.0, 0.4407], ["C", 0.6667, 0.1667, 0.4407], ["C", 0.8333, 0.5, 0.4407], ["C", 0.0, 0.8333, 0.4407], ["C", 0.0, 0.3333, 0.4407], ["Si", 0.1667, 0.6667, 0.4024], ["Si", 0.3333, 0.0, 0.4024], ["Si", 0.1667, 0.1667, 0.4024], ["Si", 0.3333, 0.5, 0.4024], ["Si", 0.5, 0.8333, 0.4024], ["Si", 0.5, 0.3333, 0.4024], ["Si", 0.6667, 0.6667, 0.4024], ["Si", 0.8333, 0.0, 0.4024], ["Si", 0.6667, 0.1667, 0.4024], ["Si", 0.8333, 0.5, 0.4024], ["Si", 0.0, 0.8333, 0.4024], ["Si", 0.0, 0.3333, 0.4024], ["C", 1.0, 0.5, 0.3898], ["C", 0.1667, 0.8333, 0.3898], ["C", 0.0, 0.0, 0.3898], ["C", 0.1667, 0.3333, 0.3898], ["C", 0.3333, 0.6667, 0.3898], ["C", 0.3333, 0.1667, 0.3898], ["C", 0.5, 0.5, 0.3898], ["C", 0.6667, 0.8333, 0.3898], ["C", 0.5, 1.0, 0.3898], ["C", 0.6667, 0.3333, 0.3898], ["C", 0.8333, 0.6667, 0.3898], ["C", 0.8333, 0.1667, 0.3898], ["Si", 1.0, 0.5, 0.3514], ["Si", 0.1667, 0.8333, 0.3514], ["Si", 0.0, 0.0, 0.3514], ["Si", 0.1667, 0.3333, 0.3514], ["Si", 0.3333, 0.6667, 0.3514], ["Si", 0.3333, 0.1667, 0.3514], ["Si", 0.5, 0.5, 0.3514], ["Si", 0.6667, 0.8333, 0.3514], ["Si", 0.5, 1.0, 0.3514], ["Si", 0.6667, 0.3333, 0.3514], ["Si", 0.8333, 0.6667, 0.3514], ["Si", 0.8333, 0.1667, 0.3514], ["C", 0.1667, 0.6667, 0.3386], ["C", 0.3333, 0.0, 0.3386], ["C", 0.1667, 0.1667, 0.3386], ["C", 0.3333, 0.5, 0.3386], ["C", 0.5, 0.8333, 0.3386], ["C", 0.5, 0.3333, 0.3386], ["C", 0.6667, 0.6667, 0.3386], ["C", 0.8333, 0.0, 0.3386], ["C", 0.6667, 0.1667, 0.3386], ["C", 0.8333, 0.5, 0.3386], ["C", 0.0, 0.8333, 0.3386], ["C", 0.0, 0.3333, 0.3386], ["H", 0.1667, 0.6667, 0.3169], ["H", 0.3333, 0.0, 0.3169], ["H", 0.1667, 0.1667, 0.3169], ["H", 0.3333, 0.5, 0.3169], ["H", 0.5, 0.8333, 0.3169], ["H", 0.5, 0.3333, 0.3169], ["H", 0.6667, 0.6667, 0.3169], ["H", 0.8333, 0.0, 0.3169], ["H", 0.6667, 0.1667, 0.3169], ["H", 0.8333, 0.5, 0.3169], ["H", 0.0, 0.8333, 0.3169], ["H", 0.0, 0.3333, 0.3169], ["Si", 0.9978, 0.5034, 0.9984], ["Si", 0.1671, 0.8342, 0.0009], ["Si", 0.003, 0.0005, 0.0015], ["Si", 0.1654, 0.3311, 0.9991], ["Si", 0.3362, 0.6704, 0.9997], ["Si", 0.3338, 0.1676, 0.0019], ["Si", 0.4989, 0.5033, 0.9977], ["Si", 0.6686, 0.8393, 0.9971], ["Si", 0.5034, 0.0038, 0.0018], ["Si", 0.6671, 0.3358, 0.9999], ["Si", 0.83, 0.6692, 0.9983], ["Si", 0.8338, 0.1716, 0.0008], ["C", 0.1665, 0.6682, 0.0121], ["C", 0.3342, 0.0005, 0.0132], ["C", 0.1677, 0.1674, 0.0136], ["C", 0.332, 0.5001, 0.0119], ["C", 0.5031, 0.8371, 0.0126], ["C", 0.5005, 0.3359, 0.0118], ["C", 0.6648, 0.6704, 0.0115], ["C", 0.8363, 0.004, 0.0117], ["C", 0.6682, 0.1706, 0.0138], ["C", 0.8315, 0.5024, 0.0119], ["C", 0.9999, 0.8328, 0.0129], ["C", 0.0007, 0.3368, 0.012], ["Si", 0.1663, 0.6667, 0.0508], ["Si", 0.3333, 0.9996, 0.0516], ["Si", 0.1668, 0.1671, 0.0516], ["Si", 0.3333, 0.5001, 0.0504], ["Si", 0.5009, 0.8335, 0.0509], ["Si", 0.5005, 0.3345, 0.0508], ["Si", 0.6659, 0.6673, 0.0501], ["Si", 0.8335, 0.0003, 0.0507], ["Si", 0.6673, 0.1677, 0.0517], ["Si", 0.8329, 0.5005, 0.0505], ["Si", 0.9996, 0.8326, 0.0512], ["Si", 0.0003, 0.3343, 0.0507], ["C", 0.1667, 0.5, 0.0637], ["C", 0.3333, 0.8333, 0.0637], ["C", 0.1667, 1.0, 0.0637], ["C", 0.3333, 0.3333, 0.0637], ["C", 0.5, 0.6667, 0.0637], ["C", 0.5, 0.1667, 0.0637], ["C", 0.6667, 0.5, 0.0637], ["C", 0.8333, 0.8333, 0.0637], ["C", 0.6667, 1.0, 0.0637], ["C", 0.8333, 0.3333, 0.0637], ["C", 0.0, 0.6667, 0.0637], ["C", 0.0, 0.1667, 0.0637], ["Si", 0.1667, 0.5, 0.1021], ["Si", 0.3333, 0.8333, 0.1021], ["Si", 0.1667, 1.0, 0.1021], ["Si", 0.3333, 0.3333, 0.1021], ["Si", 0.5, 0.6667, 0.1021], ["Si", 0.5, 0.1667, 0.1021], ["Si", 0.6667, 0.5, 0.1021], ["Si", 0.8333, 0.8333, 0.1021], ["Si", 0.6667, 1.0, 0.1021], ["Si", 0.8333, 0.3333, 0.1021], ["Si", 0.0, 0.6667, 0.1021], ["Si", 0.0, 0.1667, 0.1021], ["C", 0.1667, 0.6667, 0.1149], ["C", 0.3333, 0.0, 0.1149], ["C", 0.1667, 0.1667, 0.1149], ["C", 0.3333, 0.5, 0.1149], ["C", 0.5, 0.8333, 0.1149], ["C", 0.5, 0.3333, 0.1149], ["C", 0.6667, 0.6667, 0.1149], ["C", 0.8333, 0.0, 0.1149], ["C", 0.6667, 0.1667, 0.1149], ["C", 0.8333, 0.5, 0.1149], ["C", 0.0, 0.8333, 0.1149], ["C", 0.0, 0.3333, 0.1149], ["Si", 0.1667, 0.6667, 0.1531], ["Si", 0.3333, 0.0, 0.1531], ["Si", 0.1667, 0.1667, 0.1531], ["Si", 0.3333, 0.5, 0.1531], ["Si", 0.5, 0.8333, 0.1531], ["Si", 0.5, 0.3333, 0.1531], ["Si", 0.6667, 0.6667, 0.1531], ["Si", 0.8333, 0.0, 0.1531], ["Si", 0.6667, 0.1667, 0.1531], ["Si", 0.8333, 0.5, 0.1531], ["Si", 0.0, 0.8333, 0.1531], ["Si", 0.0, 0.3333, 0.1531], ["C", 1.0, 0.5, 0.1658], ["C", 0.1667, 0.8333, 0.1658], ["C", 0.0, 0.0, 0.1658], ["C", 0.1667, 0.3333, 0.1658], ["C", 0.3333, 0.6667, 0.1658], ["C", 0.3333, 0.1667, 0.1658], ["C", 0.5, 0.5, 0.1658], ["C", 0.6667, 0.8333, 0.1658], ["C", 0.5, 1.0, 0.1658], ["C", 0.6667, 0.3333, 0.1658], ["C", 0.8333, 0.6667, 0.1658], ["C", 0.8333, 0.1667, 0.1658], ["Si", 1.0, 0.5, 0.2042], ["Si", 0.1667, 0.8333, 0.2042], ["Si", 0.0, 0.0, 0.2042], ["Si", 0.1667, 0.3333, 0.2042], ["Si", 0.3333, 0.6667, 0.2042], ["Si", 0.3333, 0.1667, 0.2042], ["Si", 0.5, 0.5, 0.2042], ["Si", 0.6667, 0.8333, 0.2042], ["Si", 0.5, 1.0, 0.2042], ["Si", 0.6667, 0.3333, 0.2042], ["Si", 0.8333, 0.6667, 0.2042], ["Si", 0.8333, 0.1667, 0.2042], ["C", 0.1667, 0.6667, 0.2169], ["C", 0.3333, 0.0, 0.2169], ["C", 0.1667, 0.1667, 0.2169], ["C", 0.3333, 0.5, 0.2169], ["C", 0.5, 0.8333, 0.2169], ["C", 0.5, 0.3333, 0.2169], ["C", 0.6667, 0.6667, 0.2169], ["C", 0.8333, 0.0, 0.2169], ["C", 0.6667, 0.1667, 0.2169], ["C", 0.8333, 0.5, 0.2169], ["C", 0.0, 0.8333, 0.2169], ["C", 0.0, 0.3333, 0.2169], ["H", 0.1667, 0.6667, 0.2386], ["H", 0.3333, 0.0, 0.2386], ["H", 0.1667, 0.1667, 0.2386], ["H", 0.3333, 0.5, 0.2386], ["H", 0.5, 0.8333, 0.2386], ["H", 0.5, 0.3333, 0.2386], ["H", 0.6667, 0.6667, 0.2386], ["H", 0.8333, 0.0, 0.2386], ["H", 0.6667, 0.1667, 0.2386], ["H", 0.8333, 0.5, 0.2386], ["H", 0.0, 0.8333, 0.2386], ["H", 0.0, 0.3333, 0.2386], ["Sr", 0.6928, 0.1458, 0.7545], ["Sr", 0.655, 0.6794, 0.9332], ["O", 0.4263, 0.3641, 0.885], ["Sr", 0.4966, 0.3308, 0.6871], ["O", 0.5227, 0.0382, 0.8492], ["O", 0.8323, 0.6956, 0.5899], ["O", 0.9031, 0.9951, 0.6526], ["O", 0.1741, 0.8587, 0.9661], ["O", 0.3051, 0.0686, 0.6531], ["O", 0.6314, 0.4605, 0.7736], ["Sr", 0.1704, 0.1603, 0.8779], ["Sr", 0.3639, 0.143, 0.7474], ["O", 0.3105, 0.6955, 0.6531], ["O", 0.9915, 0.709, 0.6541], ["Sr", 0.0538, 0.4281, 0.8744], ["O", 0.6167, 0.313, 0.8342], ["Si", 0.063, 0.5141, 0.7522], ["Sr", 0.5106, 0.1201, 0.622], ["O", 0.3323, 0.1558, 0.591], ["O", 0.564, 0.9592, 0.6515], ["O", 0.2395, 0.9505, 0.7183], ["O", 0.1309, 0.3122, 0.8416], ["Sr", 0.6436, 0.3616, 0.8856], ["O", 0.0285, 0.5021, 0.5895], ["Sr", 0.8761, 0.4771, 0.6804], ["Sr", 0.0703, 0.2089, 0.7491], ["O", 0.1221, 0.3162, 0.9081], ["O", 0.1753, 0.0259, 0.9232], ["O", 0.051, 0.5557, 0.7207], ["Sr", 0.2286, 0.8459, 0.676], ["O", 0.6595, 0.2791, 0.7155], ["O", 0.8117, 0.1752, 0.9668], ["Sr", 0.1272, 0.8799, 0.7989], ["O", 0.5201, 0.7535, 0.9021], ["O", 0.3168, 0.1457, 0.968], ["Sr", 0.4317, 0.4928, 0.7558], ["O", 0.4218, 0.5067, 0.8103], ["O", 0.6764, 0.8589, 0.9646], ["Sr", 0.327, 0.8015, 0.7408], ["O", 0.9159, 0.3735, 0.7636], ["Si", 0.6645, 0.1696, 0.9541], ["O", 0.8395, 0.0687, 0.7267], ["Sr", 0.4263, 0.3845, 0.6197], ["O", 0.7194, 0.1531, 0.8087], ["Sr", 0.8828, 0.7945, 0.8613], ["Sr", 0.4988, 0.8765, 0.8084], ["Sr", 0.7665, 0.7058, 0.6632], ["O", 0.2528, 0.3272, 0.6551], ["O", 0.6828, 0.8409, 0.8381], ["Sr", 0.3413, 0.3223, 0.9326], ["O", 0.4934, 0.4954, 0.9649], ["O", 0.9073, 0.0166, 0.8832], ["Si", 0.1732, 0.0046, 0.9551], ["O", 0.6787, 0.6017, 0.7075], ["O", 0.831, 0.6779, 0.9659], ["Sr", 0.783, 0.512, 0.7373], ["O", 0.9857, 0.0141, 0.5895], ["O", 0.9672, 0.3391, 0.6642], ["O", 0.501, 0.9479, 0.5885], ["O", 0.4253, 0.9887, 0.773], ["O", 0.1553, 0.9747, 0.8456], ["Sr", 0.9067, 0.0992, 0.8318], ["Sr", 0.783, 0.1102, 0.6808], ["Sr", 0.4442, 0.5936, 0.8628], ["Sr", 0.9767, 0.6675, 0.9311], ["Sr", 0.666, 0.6845, 0.8003], ["O", 0.5437, 0.7608, 0.7642], ["O", 0.3421, 0.6819, 0.9673], ["O", 0.5207, 0.0292, 0.9681], ["Sr", 0.851, 0.5203, 0.6157], ["O", 0.479, 0.7846, 0.6952], ["Sr", 0.4143, 0.8456, 0.9325], ["O", 0.6574, 0.4296, 0.6502], ["Si", 0.4835, 0.7896, 0.6616], ["O", 0.1792, 0.8145, 0.5891], ["Si", 0.659, 0.1864, 0.8369], ["O", 0.8226, 0.1549, 0.5908], ["O", 0.6525, 0.3297, 0.5906], ["Sr", 0.6764, 0.8136, 0.7244], ["O", 0.0271, 0.9996, 0.9676], ["Sr", 0.1703, 0.5025, 0.9392], ["O", 0.1975, 0.4816, 0.7547], ["O", 0.2861, 0.6905, 0.8384], ["Sr", 0.8168, 0.4661, 0.8027], ["Sr", 0.1433, 0.1078, 0.6814], ["O", 0.0983, 0.649, 0.7727], ["O", 0.6548, 0.1435, 0.922], ["Sr", 0.2787, 0.6573, 0.6055], ["Sr", 0.0285, 0.2437, 0.624], ["O", 0.17, 0.6721, 0.904], ["Sr", 0.6713, 0.9775, 0.8808], ["O", 0.662, 0.3122, 0.966], ["O", 0.2821, 0.2979, 0.7191], ["Sr", 0.1024, 0.9333, 0.6197], ["O", 0.1548, 0.3089, 0.9665], ["O", 0.2031, 0.3662, 0.589], ["O", 0.8896, 0.706, 0.8153], ["O", 0.5625, 0.7146, 0.6457], ["Sr", 0.9414, 0.1074, 0.9322], ["Sr", 0.2023, 0.5013, 0.8075], ["Sr", 0.2728, 0.8558, 0.8671], ["O", 0.7972, 0.2477, 0.8584], ["O", 0.5028, 0.5722, 0.5866], ["O", 0.1914, 0.1356, 0.7818], ["Sr", 0.2148, 0.4714, 0.6849], ["Sr", 0.7267, 0.9089, 0.6121], ["O", 0.7922, 0.6092, 0.8972], ["Sr", 0.3601, 0.2649, 0.82], ["O", 0.9947, 0.5098, 0.9658]]}, "structure_after_r2scan": {"lattice_angstrom": [[9.228, 5.328, 0.0], [-9.228, 5.328, 0.0], [0.0, 0.0, 49.33]], "sites_fractional": [["Si", 0.0006, 0.4955, 0.5568], ["Si", 0.1746, 0.8353, 0.5575], ["Si", 0.9993, 0.0001, 0.5577], ["Si", 0.1685, 0.335, 0.5572], ["Si", 0.3328, 0.6634, 0.5447], ["Si", 0.3316, 0.1667, 0.5583], ["Si", 0.5019, 0.5145, 0.5563], ["Si", 0.6695, 0.831, 0.5461], ["Si", 0.5024, 0.9941, 0.5567], ["Si", 0.6572, 0.3271, 0.5577], ["Si", 0.8374, 0.6668, 0.5582], ["Si", 0.8306, 0.1673, 0.5584], ["C", 0.1665, 0.6661, 0.5424], ["C", 0.338, 0.0013, 0.544], ["C", 0.1653, 0.1662, 0.5441], ["C", 0.3319, 0.4974, 0.5411], ["C", 0.5012, 0.8308, 0.5405], ["C", 0.4968, 0.3387, 0.5444], ["C", 0.6732, 0.6669, 0.5418], ["C", 0.8332, 0.0015, 0.5431], ["C", 0.665, 0.1641, 0.5437], ["C", 0.8321, 0.4971, 0.5447], ["C", 0.004, 0.834, 0.5447], ["C", 0.9996, 0.3303, 0.5438], ["Si", 0.165, 0.6661, 0.5037], ["Si", 0.3344, 0.0017, 0.5056], ["Si", 0.1663, 0.1661, 0.5057], ["Si", 0.3321, 0.4972, 0.5032], ["Si", 0.5004, 0.8343, 0.5021], ["Si", 0.4991, 0.3341, 0.5058], ["Si", 0.6687, 0.6654, 0.5036], ["Si", 0.8345, 0.0014, 0.5041], ["Si", 0.6663, 0.1672, 0.5055], ["Si", 0.8328, 0.4987, 0.5059], ["Si", 0.0016, 0.834, 0.5058], ["Si", 0.9987, 0.3319, 0.5055], ["C", 0.1667, 0.5, 0.4918], ["C", 0.3333, 0.8333, 0.4918], ["C", 0.1667, 1.0, 0.4918], ["C", 0.3333, 0.3333, 0.4918], ["C", 0.5, 0.6667, 0.4918], ["C", 0.5, 0.1667, 0.4918], ["C", 0.6667, 0.5, 0.4918], ["C", 0.8333, 0.8333, 0.4918], ["C", 0.6667, 1.0, 0.4918], ["C", 0.8333, 0.3333, 0.4918], ["C", 0.0, 0.6667, 0.4918], ["C", 0.0, 0.1667, 0.4918], ["Si", 0.1667, 0.5, 0.4534], ["Si", 0.3333, 0.8333, 0.4534], ["Si", 0.1667, 1.0, 0.4534], ["Si", 0.3333, 0.3333, 0.4534], ["Si", 0.5, 0.6667, 0.4534], ["Si", 0.5, 0.1667, 0.4534], ["Si", 0.6667, 0.5, 0.4534], ["Si", 0.8333, 0.8333, 0.4534], ["Si", 0.6667, 1.0, 0.4534], ["Si", 0.8333, 0.3333, 0.4534], ["Si", 0.0, 0.6667, 0.4534], ["Si", 0.0, 0.1667, 0.4534], ["C", 0.1667, 0.6667, 0.4407], ["C", 0.3333, 0.0, 0.4407], ["C", 0.1667, 0.1667, 0.4407], ["C", 0.3333, 0.5, 0.4407], ["C", 0.5, 0.8333, 0.4407], ["C", 0.5, 0.3333, 0.4407], ["C", 0.6667, 0.6667, 0.4407], ["C", 0.8333, 0.0, 0.4407], ["C", 0.6667, 0.1667, 0.4407], ["C", 0.8333, 0.5, 0.4407], ["C", 0.0, 0.8333, 0.4407], ["C", 0.0, 0.3333, 0.4407], ["Si", 0.1667, 0.6667, 0.4024], ["Si", 0.3333, 0.0, 0.4024], ["Si", 0.1667, 0.1667, 0.4024], ["Si", 0.3333, 0.5, 0.4024], ["Si", 0.5, 0.8333, 0.4024], ["Si", 0.5, 0.3333, 0.4024], ["Si", 0.6667, 0.6667, 0.4024], ["Si", 0.8333, 0.0, 0.4024], ["Si", 0.6667, 0.1667, 0.4024], ["Si", 0.8333, 0.5, 0.4024], ["Si", 0.0, 0.8333, 0.4024], ["Si", 0.0, 0.3333, 0.4024], ["C", 1.0, 0.5, 0.3898], ["C", 0.1667, 0.8333, 0.3898], ["C", 0.0, 0.0, 0.3898], ["C", 0.1667, 0.3333, 0.3898], ["C", 0.3333, 0.6667, 0.3898], ["C", 0.3333, 0.1667, 0.3898], ["C", 0.5, 0.5, 0.3898], ["C", 0.6667, 0.8333, 0.3898], ["C", 0.5, 1.0, 0.3898], ["C", 0.6667, 0.3333, 0.3898], ["C", 0.8333, 0.6667, 0.3898], ["C", 0.8333, 0.1667, 0.3898], ["Si", 1.0, 0.5, 0.3514], ["Si", 0.1667, 0.8333, 0.3514], ["Si", 0.0, 0.0, 0.3514], ["Si", 0.1667, 0.3333, 0.3514], ["Si", 0.3333, 0.6667, 0.3514], ["Si", 0.3333, 0.1667, 0.3514], ["Si", 0.5, 0.5, 0.3514], ["Si", 0.6667, 0.8333, 0.3514], ["Si", 0.5, 1.0, 0.3514], ["Si", 0.6667, 0.3333, 0.3514], ["Si", 0.8333, 0.6667, 0.3514], ["Si", 0.8333, 0.1667, 0.3514], ["C", 0.1667, 0.6667, 0.3386], ["C", 0.3333, 0.0, 0.3386], ["C", 0.1667, 0.1667, 0.3386], ["C", 0.3333, 0.5, 0.3386], ["C", 0.5, 0.8333, 0.3386], ["C", 0.5, 0.3333, 0.3386], ["C", 0.6667, 0.6667, 0.3386], ["C", 0.8333, 0.0, 0.3386], ["C", 0.6667, 0.1667, 0.3386], ["C", 0.8333, 0.5, 0.3386], ["C", 0.0, 0.8333, 0.3386], ["C", 0.0, 0.3333, 0.3386], ["H", 0.1667, 0.6667, 0.3169], ["H", 0.3333, 0.0, 0.3169], ["H", 0.1667, 0.1667, 0.3169], ["H", 0.3333, 0.5, 0.3169], ["H", 0.5, 0.8333, 0.3169], ["H", 0.5, 0.3333, 0.3169], ["H", 0.6667, 0.6667, 0.3169], ["H", 0.8333, 0.0, 0.3169], ["H", 0.6667, 0.1667, 0.3169], ["H", 0.8333, 0.5, 0.3169], ["H", 0.0, 0.8333, 0.3169], ["H", 0.0, 0.3333, 0.3169], ["Si", 0.9971, 0.5014, 0.9985], ["Si", 0.1659, 0.8322, 0.0012], ["Si", 0.0022, 0.9989, 0.0016], ["Si", 0.1639, 0.329, 0.9993], ["Si", 0.3345, 0.6683, 1.0], ["Si", 0.3324, 0.1655, 0.0019], ["Si", 0.4972, 0.5007, 0.998], ["Si", 0.6669, 0.8372, 0.9971], ["Si", 0.5016, 0.002, 0.0021], ["Si", 0.666, 0.334, 0.0001], ["Si", 0.8295, 0.6674, 0.9986], ["Si", 0.8324, 0.1699, 0.001], ["C", 0.1655, 0.6666, 0.0123], ["C", 0.3331, 0.9991, 0.0134], ["C", 0.1668, 0.1659, 0.0137], ["C", 0.3309, 0.4985, 0.012], ["C", 0.5016, 0.8354, 0.0126], ["C", 0.4994, 0.3339, 0.0118], ["C", 0.6638, 0.6684, 0.0115], ["C", 0.8352, 0.0024, 0.0115], ["C", 0.6669, 0.1689, 0.0139], ["C", 0.8309, 0.5007, 0.012], ["C", 0.9989, 0.8315, 0.0131], ["C", 0.9995, 0.335, 0.0121], ["Si", 0.1661, 0.6664, 0.0508], ["Si", 0.3331, 0.9993, 0.0516], ["Si", 0.1667, 0.1669, 0.0515], ["Si", 0.333, 0.4997, 0.0504], ["Si", 0.5006, 0.8332, 0.0508], ["Si", 0.5002, 0.334, 0.0507], ["Si", 0.6656, 0.667, 0.05], ["Si", 0.8335, 0.0, 0.0506], ["Si", 0.6671, 0.1674, 0.0516], ["Si", 0.8327, 0.5, 0.0505], ["Si", 0.9994, 0.8323, 0.0512], ["Si", 0.0001, 0.334, 0.0506], ["C", 0.1667, 0.5, 0.0637], ["C", 0.3333, 0.8333, 0.0637], ["C", 0.1667, 1.0, 0.0637], ["C", 0.3333, 0.3333, 0.0637], ["C", 0.5, 0.6667, 0.0637], ["C", 0.5, 0.1667, 0.0637], ["C", 0.6667, 0.5, 0.0637], ["C", 0.8333, 0.8333, 0.0637], ["C", 0.6667, 1.0, 0.0637], ["C", 0.8333, 0.3333, 0.0637], ["C", 0.0, 0.6667, 0.0637], ["C", 0.0, 0.1667, 0.0637], ["Si", 0.1667, 0.5, 0.1021], ["Si", 0.3333, 0.8333, 0.1021], ["Si", 0.1667, 1.0, 0.1021], ["Si", 0.3333, 0.3333, 0.1021], ["Si", 0.5, 0.6667, 0.1021], ["Si", 0.5, 0.1667, 0.1021], ["Si", 0.6667, 0.5, 0.1021], ["Si", 0.8333, 0.8333, 0.1021], ["Si", 0.6667, 1.0, 0.1021], ["Si", 0.8333, 0.3333, 0.1021], ["Si", 0.0, 0.6667, 0.1021], ["Si", 0.0, 0.1667, 0.1021], ["C", 0.1667, 0.6667, 0.1149], ["C", 0.3333, 0.0, 0.1149], ["C", 0.1667, 0.1667, 0.1149], ["C", 0.3333, 0.5, 0.1149], ["C", 0.5, 0.8333, 0.1149], ["C", 0.5, 0.3333, 0.1149], ["C", 0.6667, 0.6667, 0.1149], ["C", 0.8333, 0.0, 0.1149], ["C", 0.6667, 0.1667, 0.1149], ["C", 0.8333, 0.5, 0.1149], ["C", 0.0, 0.8333, 0.1149], ["C", 0.0, 0.3333, 0.1149], ["Si", 0.1667, 0.6667, 0.1531], ["Si", 0.3333, 0.0, 0.1531], ["Si", 0.1667, 0.1667, 0.1531], ["Si", 0.3333, 0.5, 0.1531], ["Si", 0.5, 0.8333, 0.1531], ["Si", 0.5, 0.3333, 0.1531], ["Si", 0.6667, 0.6667, 0.1531], ["Si", 0.8333, 0.0, 0.1531], ["Si", 0.6667, 0.1667, 0.1531], ["Si", 0.8333, 0.5, 0.1531], ["Si", 0.0, 0.8333, 0.1531], ["Si", 0.0, 0.3333, 0.1531], ["C", 1.0, 0.5, 0.1658], ["C", 0.1667, 0.8333, 0.1658], ["C", 0.0, 0.0, 0.1658], ["C", 0.1667, 0.3333, 0.1658], ["C", 0.3333, 0.6667, 0.1658], ["C", 0.3333, 0.1667, 0.1658], ["C", 0.5, 0.5, 0.1658], ["C", 0.6667, 0.8333, 0.1658], ["C", 0.5, 1.0, 0.1658], ["C", 0.6667, 0.3333, 0.1658], ["C", 0.8333, 0.6667, 0.1658], ["C", 0.8333, 0.1667, 0.1658], ["Si", 1.0, 0.5, 0.2042], ["Si", 0.1667, 0.8333, 0.2042], ["Si", 0.0, 0.0, 0.2042], ["Si", 0.1667, 0.3333, 0.2042], ["Si", 0.3333, 0.6667, 0.2042], ["Si", 0.3333, 0.1667, 0.2042], ["Si", 0.5, 0.5, 0.2042], ["Si", 0.6667, 0.8333, 0.2042], ["Si", 0.5, 1.0, 0.2042], ["Si", 0.6667, 0.3333, 0.2042], ["Si", 0.8333, 0.6667, 0.2042], ["Si", 0.8333, 0.1667, 0.2042], ["C", 0.1667, 0.6667, 0.2169], ["C", 0.3333, 0.0, 0.2169], ["C", 0.1667, 0.1667, 0.2169], ["C", 0.3333, 0.5, 0.2169], ["C", 0.5, 0.8333, 0.2169], ["C", 0.5, 0.3333, 0.2169], ["C", 0.6667, 0.6667, 0.2169], ["C", 0.8333, 0.0, 0.2169], ["C", 0.6667, 0.1667, 0.2169], ["C", 0.8333, 0.5, 0.2169], ["C", 0.0, 0.8333, 0.2169], ["C", 0.0, 0.3333, 0.2169], ["H", 0.1667, 0.6667, 0.2386], ["H", 0.3333, 0.0, 0.2386], ["H", 0.1667, 0.1667, 0.2386], ["H", 0.3333, 0.5, 0.2386], ["H", 0.5, 0.8333, 0.2386], ["H", 0.5, 0.3333, 0.2386], ["H", 0.6667, 0.6667, 0.2386], ["H", 0.8333, 0.0, 0.2386], ["H", 0.6667, 0.1667, 0.2386], ["H", 0.8333, 0.5, 0.2386], ["H", 0.0, 0.8333, 0.2386], ["H", 0.0, 0.3333, 0.2386], ["Sr", 0.6731, 0.123, 0.7547], ["Sr", 0.6539, 0.6722, 0.9342], ["O", 0.4191, 0.3483, 0.8853], ["Sr", 0.4726, 0.3285, 0.6889], ["O", 0.5121, 0.0186, 0.8503], ["O", 0.8294, 0.6684, 0.5909], ["O", 0.8785, 0.9498, 0.6526], ["O", 0.1725, 0.8545, 0.9664], ["O", 0.2395, 0.9847, 0.6518], ["O", 0.6258, 0.4546, 0.7746], ["Sr", 0.1614, 0.147, 0.8788], ["Sr", 0.3475, 0.1147, 0.7456], ["O", 0.2844, 0.6579, 0.6547], ["O", 0.9471, 0.6456, 0.6556], ["Sr", 0.0442, 0.4164, 0.8746], ["O", 0.6061, 0.2923, 0.8345], ["Si", 0.0431, 0.4861, 0.7523], ["Sr", 0.4485, 0.0742, 0.6217], ["O", 0.3242, 0.1605, 0.5909], ["O", 0.5389, 0.9224, 0.6492], ["O", 0.2084, 0.9161, 0.7188], ["O", 0.1186, 0.2951, 0.8424], ["Sr", 0.6377, 0.3458, 0.8863], ["O", 0.0232, 0.5054, 0.5891], ["Sr", 0.8319, 0.415, 0.6812], ["Sr", 0.0508, 0.1761, 0.749], ["O", 0.1169, 0.308, 0.9081], ["O", 0.173, 0.0171, 0.9232], ["O", 0.0339, 0.5264, 0.7204], ["Sr", 0.175, 0.7796, 0.6786], ["O", 0.6221, 0.2557, 0.7183], ["O", 0.8089, 0.1727, 0.9669], ["Sr", 0.1169, 0.8621, 0.7989], ["O", 0.5091, 0.7348, 0.9031], ["O", 0.3141, 0.1413, 0.968], ["Sr", 0.4083, 0.4578, 0.7587], ["O", 0.4105, 0.4821, 0.8123], ["O", 0.673, 0.8554, 0.9645], ["Sr", 0.3079, 0.7738, 0.7416], ["O", 0.8892, 0.353, 0.7631], ["Si", 0.6617, 0.1672, 0.9544], ["O", 0.813, 0.0361, 0.7275], ["Sr", 0.426, 0.385, 0.6191], ["O", 0.704, 0.1273, 0.8091], ["Sr", 0.8744, 0.7797, 0.8619], ["Sr", 0.485, 0.8563, 0.8093], ["Sr", 0.7385, 0.669, 0.6628], ["O", 0.2494, 0.2962, 0.6564], ["O", 0.6723, 0.822, 0.8396], ["Sr", 0.338, 0.3169, 0.933], ["O", 0.4903, 0.4908, 0.9652], ["O", 0.899, 0.0001, 0.8844], ["Si", 0.1714, 0.9993, 0.9551], ["O", 0.6529, 0.5726, 0.7077], ["O", 0.831, 0.6757, 0.9662], ["Sr", 0.7673, 0.492, 0.7376], ["O", 0.9766, 0.9986, 0.59], ["O", 0.942, 0.2901, 0.6645], ["O", 0.5061, 0.946, 0.5878], ["O", 0.4075, 0.9629, 0.7731], ["O", 0.1488, 0.9642, 0.8452], ["Sr", 0.896, 0.0828, 0.833], ["Sr", 0.7597, 0.0563, 0.6793], ["Sr", 0.4322, 0.5725, 0.8637], ["Sr", 0.9739, 0.6611, 0.9316], ["Sr", 0.6518, 0.6635, 0.8017], ["O", 0.5156, 0.7257, 0.7659], ["O", 0.3387, 0.6773, 0.9675], ["O", 0.5186, 0.0269, 0.9683], ["Sr", 0.8265, 0.4681, 0.6166], ["O", 0.4717, 0.7648, 0.6948], ["Sr", 0.4159, 0.8416, 0.9335], ["O", 0.6273, 0.3924, 0.6509], ["Si", 0.4592, 0.7561, 0.6614], ["O", 0.1919, 0.8208, 0.5896], ["Si", 0.6482, 0.1657, 0.8374], ["O", 0.8267, 0.1537, 0.5909], ["O", 0.633, 0.308, 0.5899], ["Sr", 0.652, 0.7805, 0.7262], ["O", 0.0264, 0.9961, 0.9676], ["Sr", 0.1702, 0.4983, 0.9392], ["O", 0.1699, 0.4436, 0.7558], ["O", 0.2753, 0.6712, 0.8389], ["Sr", 0.8049, 0.4486, 0.8032], ["Sr", 0.1251, 0.0666, 0.681], ["O", 0.085, 0.6246, 0.7724], ["O", 0.6511, 0.1408, 0.9223], ["Sr", 0.2659, 0.6373, 0.6058], ["Sr", 0.0271, 0.2064, 0.6229], ["O", 0.1615, 0.6591, 0.9037], ["Sr", 0.6616, 0.9572, 0.8813], ["O", 0.66, 0.3101, 0.9661], ["O", 0.2582, 0.2668, 0.7195], ["Sr", 0.0406, 0.861, 0.6195], ["O", 0.1525, 0.3058, 0.9667], ["O", 0.1965, 0.3661, 0.5894], ["O", 0.8805, 0.6897, 0.8159], ["O", 0.5335, 0.6767, 0.645], ["Sr", 0.9361, 0.1017, 0.9331], ["Sr", 0.1928, 0.4803, 0.8082], ["Sr", 0.2621, 0.8392, 0.8673], ["O", 0.7879, 0.2271, 0.8585], ["O", 0.5029, 0.5744, 0.5865], ["O", 0.1855, 0.12, 0.7817], ["Sr", 0.1846, 0.4289, 0.685], ["Sr", 0.6945, 0.8915, 0.6115], ["O", 0.7865, 0.5952, 0.8975], ["Sr", 0.3464, 0.2373, 0.8216], ["O", 0.9955, 0.5068, 0.9659]]}, "definitions": "The barrier for holes is the channel's valence edge less the insulator's, and that for electrons is the insulator's conduction edge less the channel's. By our own rule, the glass's valence edge passes over one filled level for every 20 anions, which in oxides usually puts it 0.2 to 0.7 eV under the highest, and with nitrogen can put it further. Its conduction edge passes over up to as many empty levels that are spread over fewer than ten atoms.", "notes_on_the_results": {"known_limit": "Against 12 measured cases on GaN and SiC, ten of this method's conduction edges were within about 0.8 eV, as often high as low. MgO's was about 3 eV too low, and that of an oxide of Al and Ti 1.5 eV too high. So a change in the barrier for electrons between insulators was no better than predicting none. "}, "run_times": ["r²SCAN and HSE06 on the channel's crystal (8 atoms): 8 s on 16 vCPUs (Intel Xeon).", "melt, quench and vibrations of the glass with PET-MAD, 6 runs (103 atoms): 1,619 to 1,664 s each on 4 vCPUs (AMD EPYC).", "r²SCAN relaxation of the glass in the DFT code, 6 runs (103 atoms): 164 to 720 s each on 16 vCPUs (AMD EPYC, Intel Xeon).", "levels of the glass in the DFT code, once with HSE06 and twice with dielectric-dependent PBE0, 6 runs (103 atoms): 266 to 634 s each on 16 vCPUs (AMD EPYC, Intel Xeon).", "melt and quench of the insulator on the channel with PET-MAD, 10 runs (277 atoms): 716 to 1,211 s each on 16 vCPUs (AMD EPYC).", "r²SCAN relaxation of the stack in the DFT code, 10 runs (373 atoms): 279 to 687 s each on 16 vCPUs (AMD EPYC, Intel Xeon)."]}